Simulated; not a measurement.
{"fragment": "NH3", "formula": "H3N", "face": "NiAl(100)", "about": "Part of a network of reactions for the thermal atomic layer deposition of NiAl on itself. The slab was cut from the crystal at rev-vdW-DF2's lattice (a = 2.881 Å), and is 8.6 Å thick, with its lowest 57% of atoms held and Al outermost. In rev-vdW-DF2 its surface energy is 26% above that of the lowest face that was tried, (110), at chemical potentials midway between those of the film's equilibria with its two neighbouring solids. In rev-vdW-DF2's tests of this slab with Cl, CO and an adatom, a finer k-mesh than the energies' moved an energy of adsorption by up to 0.02 eV (1.4%), a wider cell (where the site was the same) by 0.007 eV (0.4%), and more held layers by 0.03 eV (1.9%), where the percentages are of those energies' mean size.", "method": "Plane-wave PAW DFT. rev-vdW-DF2 made the structures and vibrations, from starts that learned potentials proposed, and r²SCAN+rVV10, optB88-vdW and RPBE are single points on those structures. optB88-vdW is close kin to rev-vdW-DF2, so their agreement shows little, and RPBE has no dispersion, so it binds large fragments too weakly. A star marks what is adsorbed. Each fragment is alone in its cell on a clean face, where a film that grows is crowded and rough. Energies are electronic, with no zero-point energy unless they say so. The slab is Al48Ni36, with its lowest 48 atoms held, in a cell of 1.00 nm² by 25 Å, with a dipole correction. Its k-mesh is 2×2 shifted for structures and 3×3 shifted for energies, which are extrapolated from a Gaussian smearing of 0.2 eV. Each energy had a search for lower electronic states. rev-vdW-DF2's also tested for a magnet, and the other methods have spin only where it found one. Free molecules and solids were relaxed in rev-vdW-DF2 too, in cells and meshes of their own, and each method has one cutoff for them and the slab. Atoms count as bonded within 1.22 times the sum of their covalent radii plus 0.1 Å, and hollows of different stacking aren't told apart. Wavenumbers are with the slab held still, so by the reduced mass the stretch of a bond to one of its atoms is too low, by up to about half where that atom is much the lighter.", "search": "The learned potential PET-MAD relaxed 32 starts, which were made by docking it at random sites. It then tried 16 changes to the lowest. Another learned potential relaxed 96 more starts. DFT relaxed 1 of the proposed structures.", "known_errors": ["Against 9 binding energies of H, O and small molecules on Ru, Rh and Ir, derived from measurements, the mean absolute error was 0.33 eV (29% of the mean size) in rev-vdW-DF2, 0.49 (43%) in r²SCAN+rVV10, 0.33 (29%) in optB88-vdW and 0.29 (25%) in RPBE. In rev-vdW-DF2, all of them were too strong. RPBE's error is mostly that of NH₃ and two alkanes, which it binds too weakly or not at all. In rev-vdW-DF2, 7 differences between them of over 0.2 eV (0.61 on average) were 25% off, and 100% had the right sign. So rev-vdW-DF2 missed our pass mark (0.2 eV and 25%, with differences under 50% off and 85% right in sign). Trends between faces are barely tested. No measured case had a halogen, a precursor or a large ligand, or was on Mo or a compound.", "A random 75 early fragments were searched again, about three times as hard and from another seed. In rev-vdW-DF2 that found a state over 0.1 eV lower (3% of a mean formation energy) in 6 of them, by at most 0.8 eV. The larger ones among them had had about 50 to 65 starts on PET-MAD, where later ones have 112."], "adsorption_energy_eV": {"reaction": "NH3(g) → NH3*", "rev-vdW-DF2": -1.3, "r²SCAN+rVV10": -1.43, "optB88-vdW": -1.3, "RPBE": -0.91, "range": "0.52 eV, 42% of their mean size (0.13 eV without RPBE)", "signs": "agree"}, "desorption": {"about": "Whole, by detailed balance with an ideal gas, assuming that every collision sticks with no barrier, on 15 sites a nm². It may react sooner. The adsorbate's atoms vibrate harmonically on a rigid slab, with imaginary modes and those under 50 cm⁻¹ raised to that, which understates the entropy of what is loosely bound.", "°C": [200, 300, 400], "rev-vdW-DF2_zero_point_change_on_adsorbing_eV": 0.1, "free_energy_of_adsorption_at_10_Pa_eV": {"rev-vdW-DF2": [-0.18, 0.04, 0.25], "r²SCAN+rVV10": [-0.31, -0.09, 0.12], "optB88-vdW": [-0.18, 0.04, 0.26], "RPBE": [0.21, 0.43, 0.64]}, "log10_rate_constant_per_s": {"rev-vdW-DF2": [2.4, 4.6, 6.1], "r²SCAN+rVV10": [1.0, 3.4, 5.1], "optB88-vdW": [2.4, 4.6, 6.1], "RPBE": [6.5, 8.0, 9.0], "range": [5.5, 4.6, 3.9], "range_without_RPBE": [1.4, 1.2, 1.0]}}, "in_rev-vdW-DF2": {"bonded": "N to 1 Al", "bonds_to_the_slab_Å": {"N1–Al(s)": [2.04]}, "own_bonds_Å": {"N1–H2": 1.03, "N1–H3": 1.03, "N1–H4": 1.03}, "bader_charge_e": -0.1, "bader_charges_e": {"N1": -1.25, "H2": 0.38, "H3": 0.39, "H4": 0.38}, "work_function_eV": {"clean": 4.22, "with_it": 3.56}, "largest_move_of_a_slab_atom_Å": 0.07, "wavenumbers_cm-1": "29 113 118 349 629 633 1220 1551 1560 3251 3360 3364", "structure_Å": "N1 0.00 0.00 2.07; H2 0.23 0.93 2.44; H3 -0.94 -0.26 2.42; H4 0.68 -0.68 2.45; Al(s) 0.04 0.00 0.04"}, "run_times": ["a search for a fragment's poses with the learned potential PET-MAD (88 atoms): 83 s on 16 vCPUs (AMD EPYC).", "relaxations with a learned potential, and not DFT (88 atoms): 5 s on one shared H100.", "rev-vdW-DF2 relaxation of a slab, 2 runs (84 to 88 atoms): 53 to 73 s each on 16 vCPUs (AMD EPYC, Intel Xeon).", "rev-vdW-DF2 single point on a slab, with a search for lower electronic states, 3 runs (84 to 88 atoms): 25 to 516 s each on 16 vCPUs (AMD EPYC, Intel Xeon).", "r²SCAN+rVV10 single point on a slab, with a search for lower electronic states, 2 runs (84 to 88 atoms): 196 to 214 s each on 16 vCPUs (Intel Xeon).", "optB88-vdW single point on a slab, with a search for lower electronic states, 2 runs (84 to 88 atoms): 37 to 132 s each on 16 vCPUs (AMD EPYC, Intel Xeon).", "RPBE single point on a slab, with a search for lower electronic states, 2 runs (84 to 88 atoms): 33 to 58 s each on 16 vCPUs (AMD EPYC, Intel Xeon).", "rev-vdW-DF2 force constants of an adsorbate by finite differences in the DFT code (88 atoms): 298 s on 16 vCPUs (AMD EPYC)."]}